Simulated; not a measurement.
{"formula": "LaNiZn2Ga", "space_group": "P4/mmm", "property": "plasma frequency and Fermi velocity", "method": {"name": "r²SCAN", "program": "The DFT code and BoltzTraP2 26.3.1", "known_error": "In our tests on 28 metals, its plasma frequencies missed the measured ones by 13% in the median and were mostly too high, most of all in the magnets Fe and FeSn, at 1.7 and 2.6 times the measured."}, "notes": ["BoltzTraP2 interpolated the bands from 1264 irreducible k-points. The sums over the Fermi surface are at 300 K, without spin–orbit coupling. The plasma frequency is Drude's, unscreened. All electrons are taken to have one mean free path λ, which isn't calculated. Correlations that make electrons heavier are left out."], "structure": {"cell": {"a": 4.597, "c": 4.533}, "sites": [["La", "1a", 0, 0, 0], ["Ni", "1d", 0.5, 0.5, 0.5], ["Zn", "2e", 0, 0.5, 0.5], ["Ga", "1c", 0.5, 0.5, 0]], "relaxed_in": "r²SCAN", "starting_structure": "a calculated one from the Alexandria database"}, "values": {"plasma_frequency_eV": 2.65, "rms_fermi_velocity_1e5_m_per_s": 4.45, "resistivity_times_mean_free_path_1e-16_ohm_m2": 33.3, "lowest_plasma_frequency_eV": 2.59, "highest_plasma_frequency_eV": 2.75, "resistivity_times_mean_free_path_along_best_axis_1e-16_ohm_m2": 33.0, "resistivity_times_mean_free_path_along_worst_axis_1e-16_ohm_m2": 33.4}, "ground_state": {"method": "r²SCAN", "program": "dft", "energy_above_hull_meV_per_atom": 91, "magnetic_order": "none"}, "notes_on_the_results": {"notes": ["The plasma frequency is 2.59 eV in the ab plane and 2.75 along c, with a root mean square of 2.65. On their own k-mesh, these sums have 0.26 states per eV and atom at the Fermi level.", "The resistivity times λ is 33.4 × 10⁻¹⁶ Ω m² in the ab plane and 33.0 along c, with a harmonic mean of 33.3."]}, "run_times": {"this_property": ["r²SCAN single point with band energies, 5 runs (5 atoms, 432 k-points): from 11 s (bands at 80 k-points) to 24 s (bands at 320 k-points) on 4 vCPUs (Intel Xeon), summing to 95 s.", "r²SCAN single point with band energies, 2 runs (5 atoms, 432 k-points): 7 s (bands at 484 k-points) and 13 s (bands at 1,264 k-points) on 16 vCPUs (Intel Xeon).", "BoltzTraP2, band interpolation and Boltzmann transport, 4 runs (5 atoms, 3 bands): from 4 s (200 irreducible k-points) to 11 s (1,264 irreducible k-points) on 4 vCPUs (AMD EPYC), summing to 26 s.", "Together these used 13 vCPU-minutes."]}}